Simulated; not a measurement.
{"formula": "LiAlTe2", "space_group": "I-42d", "property": "infrared spectrum", "method": {"name": "r²SCAN+rVV10, from the harmonic vibrations at Γ and the Born charges, with the response to a field in r²SCAN", "program": "dft", "known_error": "In our tests of r²SCAN on 200 measured infrared and Raman lines of 41 crystals, half of the frequencies were within 1.6% and nine in ten within 7%, soft ones worst, but no intensity was compared with a measurement."}, "notes": ["By symmetry, the optical modes are A1 + 3B1, seen in Raman spectra alone; 3B2 + 6E, seen in both Raman and infrared spectra; and 2A2, seen in neither.", "Only a few kinds of bond are examined in naming a mode's motion, so it may also stretch others.", "The lines are at their harmonic, transverse frequencies. Stability away from Γ wasn't calculated. Intensities are areas, averaged over directions and for a mole of the formula as it's written. A relative one has the largest as 100, and is null where symmetry forbids the line. Brackets give the direction of the field that is absorbed. Only the main shares of the kinetic energy are given.", "The values leave out spin–orbit coupling.", "The remaining notes are on the crystal's structure and ground state.", "The gap in r²SCAN+rVV10 is typically 20 to 30% too narrow, by our tests.", "With spin–orbit coupling a gap in r²SCAN+rVV10 is usually too narrow, so it needn't be nearer the real one than the gap without."], "structure": {"cell": {"a": 6.35, "c": 11.766}, "sites": [["Li", "4a", 0, 0, 0], ["Al", "4b", 0, 0, 0.5], ["Te", "8d", 0.2669, 0.25, 0.125]], "relaxed_in": "r²SCAN+rVV10", "starting_structure": "a measured one from the Crystallography Open Database"}, "values": {"infrared_active_lines": 9, "strongest_line_cm-1": 311, "its_intensity_km_per_mol": 481, "total_intensity_km_per_mol": 1222, "highest_polar_longitudinal_frequency_cm-1": 359, "lines": [{"frequency_cm-1": 53, "symmetry": "E (⊥ c)", "relative_intensity": 0, "raman_active": true, "kinetic_energy": "Te 94%"}, {"frequency_cm-1": 83, "symmetry": "B2 (∥ c)", "relative_intensity": 0, "raman_active": true, "kinetic_energy": "Te 87%"}, {"frequency_cm-1": 89, "symmetry": "E (⊥ c)", "relative_intensity": 0, "raman_active": true, "kinetic_energy": "Te 87%"}, {"frequency_cm-1": 92, "symmetry": "B1", "relative_intensity": null, "raman_active": true, "kinetic_energy": "Te 88%"}, {"frequency_cm-1": 94, "symmetry": "A2", "relative_intensity": null, "raman_active": false, "kinetic_energy": "Te 100%"}, {"frequency_cm-1": 120, "symmetry": "A1", "relative_intensity": null, "raman_active": true, "kinetic_energy": "Te 100%"}, {"frequency_cm-1": 147, "symmetry": "A2", "relative_intensity": null, "raman_active": false, "kinetic_energy": "Te 100%"}, {"frequency_cm-1": 279, "symmetry": "B2 (∥ c)", "relative_intensity": 34, "raman_active": true, "kinetic_energy": "Al 73%, Te 19%", "motion": "stretches Al–Te"}, {"frequency_cm-1": 289, "symmetry": "B1", "relative_intensity": null, "raman_active": true, "kinetic_energy": "Li 50%, Al 38%", "motion": "stretches Li–Te and Al–Te"}, {"frequency_cm-1": 293, "symmetry": "E (⊥ c)", "relative_intensity": 22, "raman_active": true, "kinetic_energy": "Al 76%", "motion": "stretches Al–Te"}, {"frequency_cm-1": 298, "symmetry": "B2 (∥ c)", "relative_intensity": 46, "raman_active": true, "kinetic_energy": "Li 86%", "motion": "stretches Li–Te"}, {"frequency_cm-1": 311, "symmetry": "E (⊥ c)", "relative_intensity": 100, "raman_active": true, "kinetic_energy": "Li 54%, Al 37%", "motion": "stretches Li–Te and Al–Te"}, {"frequency_cm-1": 314, "symmetry": "E (⊥ c)", "relative_intensity": 52, "raman_active": true, "kinetic_energy": "Li 94%", "motion": "stretches Li–Te"}, {"frequency_cm-1": 331, "symmetry": "E (⊥ c)", "relative_intensity": 0, "raman_active": true, "kinetic_energy": "Al 62%, Li 36%", "motion": "stretches Al–Te"}, {"frequency_cm-1": 343, "symmetry": "B1", "relative_intensity": null, "raman_active": true, "kinetic_energy": "Al 56%, Li 44%", "motion": "stretches Al–Te and Li–Te"}]}, "ground_state": {"method": "r²SCAN+rVV10", "program": "dft", "energy_above_hull_meV_per_atom": 0, "magnetic_order": "none"}, "notes_on_the_results": {"notes": ["The Born charges, as means over directions and each element's atoms, are 1.00 for Li, 2.40 for Al and −1.70 for Te. A line's dipole needn't follow from the mean Born charges, since their principal values run from −2.20 to −1.37 for Te."]}, "run_times": {"this_property": ["r²SCAN+rVV10 finite-difference Γ-point phonons with their ground state (8 atoms, 75 k-points): 1.7 min on 4 vCPUs (Intel Xeon 6975P-C).", "r²SCAN DFPT permittivity and Born charges with their ground state (8 atoms, 75 k-points, further k-points of its own for the field's response): 39 s on 4 vCPUs (Intel Xeon Platinum 8488C).", "Together these used 9.3 vCPU-minutes."]}}